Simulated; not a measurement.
{"formula": "C", "space_group": "P6_3/mmc", "property": "the elastic constants, and the bulk, shear and Young's moduli", "method": {"name": "small strains, starting from the crystal as relaxed in optB86b-vdW", "program": "VASP 6.6.1", "run_in": "optB86b-vdW", "as_run": ["VASP strained the relaxed crystal, in optB86b-vdW."], "by_quantity": ["bulk modulus: optB86b-vdW, Hill's mean"], "in_general": "The cell is strained slightly along each independent direction, its atoms are relaxed, and the elastic constants are read from the stresses, in the ground state's own method and magnetic order. The moduli are Hill's means for a dense polycrystal at 0 K. They say how a perfect crystal gives at first, and nothing of when it yields or breaks. Our DFT code, VASP or ABINIT gives the forces and stresses, and our own scripts fit the constants to them. Outside our DFT code they also relax the atoms, and they correct VASP's stress for its cutoff."}, "notes": ["VASP strained the relaxed crystal, in optB86b-vdW."], "caution": "Some of these results are doubtful; see the notes after them.", "values": {"bulk_modulus_in_GPa": 158, "shear_modulus_in_GPa": 113, "Young's_modulus_in_GPa": 275}, "structure": {"cell": {"a": 2.467, "c": 6.64}, "sites": [["C", "2b", 0, 0, 0.25], ["C", "2c", "1/3", "2/3", 0.25]], "relaxed_in": "optB86b-vdW", "starting_structure": "a measured one from the Crystallography Open Database"}, "notes_on_the_results": {"notes": ["Elastic constants in GPa (atoms relaxed under strains of about 1%, x along a and y in the plane of a and b): C₁₁ = 1057, C₁₂ = 193, C₁₃ = −3.8, C₃₃ = 39.3, C₄₄ = 3.3.", "A polycrystal, by Hill's mean: bulk modulus 158 GPa, shear modulus 113 GPa, Young's modulus 275 GPa, Poisson's ratio 0.21. The crystal is so anisotropic that the mean is only a rough guide, since Reuss's and Voigt's bounds put the bulk modulus between 36.5 and 280 GPa and the shear modulus between 7.8 and 219 GPa."]}, "run_times": {"this_calculation": ["The learned potential PET-OMat, finite-difference Hessian to precondition DFT's relaxation, 4 runs (4 atoms): 1 to 11 s each on 4 vCPUs, summing to 23 s.", "VASP, optB86b-vdW relaxation in a fixed cell for the elastic constants, 4 runs (4 atoms, 9,900 k-points): from 35 s (1 step) to 6.2 min (4 steps) on 16 vCPUs, summing to 11 min.", "Together these used 3.0 vCPU-hours."]}}